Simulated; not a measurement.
{"formula": "LaBO3", "space_group": "P2_1/m", "property": "Seebeck coefficient against doping and temperature", "of": {"carriers": "electrons"}, "method": {"name": "Boltzmann equation at a constant relaxation time, on r²SCAN's bands with spin–orbit coupling", "program": "The DFT code and BoltzTraP2 26.3.1", "known_error": "In our only tests with gaps over 1 eV in r²SCAN, on three oxides and TiCoSb, whose gaps reach 2.2 eV, it fell short of all 14 measured coefficients, typically by a third."}, "notes": ["BoltzTraP2 interpolated the bands from 189 k-points that symmetry leaves distinct, and misses further points near the edges by about 1 meV.", "Each mass is that of one parabolic band with as many electrons and the same conductivity or Seebeck coefficient.", "The values without an axis are for grains of all orientations side by side. In so low a symmetry the axes are the conductivity's principal ones, which are found anew at each doping and temperature.", "While one sign of carrier conducts, the coefficient depends on how the relaxation time changes with energy, and not on its length. The second set of values has scattering in proportion to the density of states, which in doped crystals missed measurements by more, nearly always falling short, and sometimes had the wrong sign.", "Doping only moves the Fermi level in the static crystal's bands, which is crude at 10²¹ per cm³. Phonon drag and polarons are left out, and whether the crystal can be so doped or so heated isn't calculated.", "The remaining notes are on the crystal's structure and ground state.", "A real form can lie above another if it is made at high pressure or temperature. DFT can also misrank two forms, as r²SCAN puts rutile above anatase, and hcp Co above bcc.", "The gap in r²SCAN is typically 20 to 30% too narrow, by our tests."], "caution": "Some of these results are doubtful; see the notes after them.", "values": {"net_doping_per_cm3": [1e+18, 1e+19, 1e+20, 1e+21], "seebeck_coefficient_microvolt_per_K": {"300 K": [-663, -465, -269, -100], "600 K": [-746, -547, -350, -161], "900 K": [-792, -594, -396, -201]}, "seebeck_coefficient_with_scattering_by_density_of_states_microvolt_per_K": {"300 K": [-614, -416, -221, -51], "600 K": [-692, -494, -297, -107], "900 K": [-743, -545, -347, -152]}, "seebeck_coefficient_by_axis_microvolt_per_K": {"best conducting": {"300 K": [-667, -469, -274, -106], "600 K": [-755, -557, -360, -172], "900 K": [-801, -603, -405, -210]}, "second": {"300 K": [-652, -454, -258, -83], "600 K": [-722, -524, -326, -132], "900 K": [-766, -568, -370, -174]}, "third": {"300 K": [-678, -480, -285, -118], "600 K": [-761, -563, -366, -174], "900 K": [-807, -609, -411, -215]}}, "conductivity_over_relaxation_time_1e18_per_ohm_m_s": {"300 K": [0.0089, 0.089, 0.87, 7.3], "600 K": [0.0065, 0.065, 0.64, 5.6], "900 K": [0.0044, 0.044, 0.44, 3.9]}, "conductivity_over_relaxation_time_by_axis_1e18_per_ohm_m_s": {"best conducting": {"300 K": [0.014, 0.14, 1.4, 12], "600 K": [0.011, 0.11, 1.1, 9.6], "900 K": [0.0077, 0.077, 0.76, 6.9]}, "second": {"300 K": [0.0097, 0.097, 0.94, 7.1], "600 K": [0.0062, 0.062, 0.6, 4.8], "900 K": [0.0037, 0.037, 0.37, 3.1]}, "third": {"300 K": [0.003, 0.03, 0.3, 2.8], "600 K": [0.0025, 0.025, 0.25, 2.3], "900 K": [0.0018, 0.018, 0.18, 1.7]}}, "fermi_level_above_the_conduction_band_bottom_eV": {"300 K": [-0.14, -0.08, -0.02, 0.08], "600 K": [-0.34, -0.22, -0.1, 0.04], "900 K": [-0.57, -0.39, -0.21, -0.02]}, "conductivity_mass_in_electron_masses": {"300 K": [3.2, 3.2, 3.2, 3.9], "600 K": [4.3, 4.3, 4.4, 5.1], "900 K": [6.4, 6.4, 6.4, 7.2]}, "seebeck_mass_in_electron_masses": {"300 K": [3.7, 3.7, 3.7, 3.6], "600 K": [3.5, 3.5, 3.5, 3.4], "900 K": [3.4, 3.4, 3.4, 3.2]}, "highest_power_factor_over_relaxation_time_1e10_W_per_m_K2_s": {"300 K": 8.4, "600 K": 15, "900 K": 16}, "doping_at_that_power_factor_per_cm3": {"300 K": 4e+20, "600 K": 8e+20, "900 K": 1e+21}, "seebeck_coefficient_at_that_power_factor_microvolt_per_K": {"300 K": -158, "600 K": -179, "900 K": -201}, "gap_of_these_bands_eV": 4.75}, "structure": {"cell": {"a": 4.188, "b": 5.09, "c": 6.339, "beta": 107.87}, "sites": [["La", "2e", 0.12, 0.25, 0.2756], ["B", "2e", 0.4974, 0.25, 0.753], ["O", "2e", 0.8264, 0.25, 0.8836], ["O", "4f", 0.3421, 0.0173, 0.6721]], "relaxed_in": "r²SCAN", "starting_structure": "a measured one from the Crystallography Open Database"}, "ground_state": {"method": "r²SCAN", "program": "dft", "energy_above_hull_meV_per_atom": 16, "magnetic_order": "none"}, "notes_on_the_results": {"notes": ["The bands have a gap of 4.75 eV, against a gap of 4.74 eV without spin–orbit coupling. r²SCAN puts empty f bands too low and filled ones too high, so these results would be unreliable if the narrow f bands of La lay near a band edge, which this calculation doesn't tell.", "Within 0.3 eV of their bottom, the conduction bands have minima at Γ (one valley) and at the zone-boundary point k = (0, 0, 0.5) (one valley, 0.29 eV higher). Here k is in the reciprocal axes of the conventional cell. Valleys with a barrier of under 15 meV between them count as one.", "The highest power factor is sought among the dopings of 10¹⁷ to 10²¹ per cm³ that give the coefficient the carriers' own sign, and leave the Fermi level within 0.5 eV of the gap. At 900 K it is still rising at one of those limits.", "The remaining notes are on the crystal's structure and ground state.", "The crystal lies 16 meV per atom above another structure of this formula, a measured one (COD 2208746) in space group Pnma."]}, "run_times": {"this_property": ["r²SCAN+SOC single point with band energies, 2 runs (10 atoms, 72 k-points): 11 s (bands at 84 k-points) and 15 s (bands at 145 k-points) on 16 vCPUs (AMD EPYC).", "BoltzTraP2, band interpolation and Boltzmann transport (10 atoms, 16 bands, 189 irreducible k-points): 8 s on 4 vCPUs (AMD EPYC).", "BoltzTraP2, band interpolation and search for valleys (10 atoms, 16 bands, 189 irreducible k-points): 3 s on 4 vCPUs (AMD EPYC).", "Together these used 7.7 vCPU-minutes."]}}